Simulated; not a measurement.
{"material": "amorphous SiO₂/largely crystalline HfO₂ with an oxide layer of 75% Pm and 25% Ce", "family": "dipole layers between amorphous silica and largely crystalline hafnia", "design": {"dopant": "Ce", "codopant": "Pm", "share": 75}, "added_cations_1e14_per_cm2": {"Ce": 1.81, "Pm": 5.44}, "method": "Learned potentials made this structure. NEP89 quenched the two films, and PET-MAD relaxed them, and then, with every mass set to 25 u, melted the middle of the stack at 5000 K, held it at 3200 K for 4.5 ps, cooled it to 1400 K in 9 ps and then to 100 K, and relaxed it. r²SCAN in our DFT code at 500 eV (PAW, Γ point, dipole correction) then relaxed it for up to 12 steps, towards 0.12 eV/Å. Atoms tagged 0 stayed where the potentials put them, and those tagged 2 moved as one body. The undoped stacks' and crystalline oxides' values were calculated beforehand in our DFT code, with the same PAW files. A threshold shift is the vacuum step of a blank, which is the same stack with a layer of HfO₂, less this stack's. The learned potential is poor for open 4f shells, so it melted La in place of Pm, and only the DFT relaxation tells the two apart. There Pm is trivalent, with its 4f electrons held in the core, so their levels are left out of the gap.", "check_against_measurements": "This method missed its check: for six elements, differences between mean shifts were 0.32 V off, where 0.25 was allowed and predicting no change gives 0.44. That supports a large change's direction, and not its size. The other quantities are unchecked. No measured shift was compared for Ce. No measured shift was compared for Pm.", "limits": "There is no silicon channel, gate metal or fixed charge, and the layer was put at the interface by hand. The potentials have no explicit long-range electrostatics. PET-MAD's energies favour large dipoles more than r²SCAN's do, so it probably exaggerates differences between layers. The slab's free faces can set its gap. The melt's height is fixed by an assumed volume for each oxide, which the added thickness mostly repeats.", "note": "This is one small glass. Its step scatters from glass to glass by 0.6 to 1.2 V, depending on the layer, so only the mean of many is a prediction. A state's shares are as our DFT code divides it among the atoms, and another division would give other shares.", "caution": "Some of these results are doubtful; see the notes after them.", "zero_of_the_shifts": "The blank only adds HfO₂ to HfO₂, which should shift nothing, yet its vacuum step lies 0.26 ± 0.05 V from that of the stack with no layer, for an unknown cause. So the zero of these shifts is unsure by about that much, and those from the blank were mostly more negative than the measured ones.", "threshold_shift_of_all_cells_V": {"mean": -0.546, "standard_error": 0.064, "cells": 127, "mean_from_the_stack_with_no_layer": -0.279}, "r2SCAN": {"vacuum_step_hafnia_less_silica_eV": 0.39, "slab_gap_eV": 0.883, "highest_filled_state_shares": {"Si": 0.0, "O": 0.95, "Hf": 0.04, "Pm": 0.0, "Ce": 0.0}, "lowest_empty_state_shares": {"Si": 0.0, "O": 0.04, "Hf": 0.0, "Pm": 0.0, "Ce": 0.96}, "threshold_shift_V": -2.017, "largest_force_left_eV_per_angstrom": 0.067, "dopants": {"Ce": {"effective_coordination_number": 4.77, "oxygen_bond_angstrom": 2.178, "share_of_its_oxygens_on_Si": 0.2, "share_of_its_oxygens_on_Hf": 0.6}, "Pm": {"effective_coordination_number": 4.87, "oxygen_bond_angstrom": 2.333, "share_of_its_oxygens_on_Si": 0.54, "share_of_its_oxygens_on_Hf": 0.42}}, "Si_O_Si_bridges": 41, "oxygens_on_one_Si": 14, "O_O_bonds": 0}, "structure_from_the_learned_potentials": {"cell_angstrom": [10.5, 10.5, 30.0], "elements": "Si Si O O Si O O Si O Si Si Si O O O O Si Si O O O O Si O O O O O Si O Si O O O O O Si O Si O Si O O O O O O O O O Si O Si Si Si Si O Si O O O O O Si Si O O O O O O Si O O O O O O Hf O O O O O Hf O O Hf O Hf O O Hf O O O Hf Hf O Hf Hf O O Hf O O O O Hf Hf O Hf Hf Hf O O O O Hf O O O O O O O Hf O Hf Hf O O Hf O O O O Hf Hf Hf O Hf O O Pm O O O Ce O O O O Pm Pm O O Pm O Pm O O Pm Ce O", "tags": "100111101110010111010010101001011010100111000111111010001110000100111010112212212112222221111121121222211212222121211112221111112122212121211122111111111111111111111", "positions_angstrom": [[6.117, 4.197, 13.95], [10.06, 7.42, 6.581], [2.42, 7.739, 7.72], [3.355, 7.922, 10.034], [8.582, 0.664, 12.536], [0.614, 3.568, 9.696], [6.812, 6.067, 10.348], [6.4, 3.985, 7.128], [2.559, 3.676, 12.03], [2.09, 9.818, 12.328], [8.7, 3.622, 12.231], [7.18, 6.887, 6.275], [9.618, 8.591, 7.633], [5.789, 2.851, 14.783], [2.889, 2.609, 8.644], [1.894, 0.323, 11.022], [0.142, 4.881, 10.511], [7.774, 4.944, 9.775], [6.654, 5.325, 6.185], [10.115, 4.464, 12.017], [2.307, 5.9, 5.924], [6.117, 7.909, 5.544], [3.832, 4.537, 11.733], [0.992, 3.598, 7.118], [4.302, 4.338, 10.195], [8.722, 7.001, 5.715], [9.596, 10.042, 11.994], [6.251, 1.048, 8.692], [8.091, 9.01, 7.998], [3.655, 9.429, 12.518], [3.432, 8.661, 8.57], [0.495, 9.191, 9.642], [2.739, 9.898, 18.678], [0.709, 1.144, 8.565], [3.233, 2.035, 14.768], [4.889, 4.062, 7.697], [0.752, 4.843, 15.611], [2.571, 5.163, 8.398], [4.986, 8.916, 6.169], [6.096, 9.07, 13.178], [1.441, 10.46, 9.461], [7.511, 0.921, 11.272], [0.806, 8.001, 5.677], [0.138, 6.085, 7.342], [6.625, 2.439, 6.546], [5.443, 10.066, 10.768], [4.938, 0.29, 15.479], [7.93, 3.68, 10.813], [9.326, 2.158, 12.565], [9.338, 5.588, 9.793], [2.446, 7.119, 11.124], [2.778, 10.134, 8.562], [5.126, 10.087, 12.396], [1.266, 2.675, 8.453], [3.678, 4.028, 8.764], [6.469, 0.862, 7.067], [1.182, 6.157, 10.65], [4.751, 1.595, 14.529], [7.679, 4.163, 13.376], [7.447, 4.266, 8.327], [7.717, 10.283, 7.011], [4.834, 8.659, 7.776], [3.55, 8.438, 5.483], [6.742, 0.215, 10.043], [1.484, 5.181, 7.172], [7.299, 7.582, 7.761], [1.558, 10.488, 13.668], [7.798, 9.495, 9.532], [5.056, 1.098, 12.98], [5.354, 0.035, 6.142], [1.573, 8.241, 11.992], [2.321, 7.546, 6.105], [10.311, 6.1, 18.556], [10.484, 3.468, 15.131], [3.714, 4.376, 24.466], [6.159, 7.871, 24.514], [7.866, 0.88, 20.832], [6.479, 6.119, 22.702], [7.596, 0.871, 22.982], [5.447, 2.628, 18.764], [3.758, 6.116, 22.506], [7.96, 2.577, 18.933], [2.659, 7.915, 20.726], [9.012, 9.618, 22.505], [7.596, 4.37, 22.988], [8.966, 7.871, 24.463], [3.713, 0.872, 24.457], [2.347, 7.868, 22.984], [6.154, 0.866, 24.507], [1.36, 4.305, 19.119], [7.394, 0.849, 17.044], [0.032, 2.695, 18.732], [9.302, 9.617, 20.413], [10.416, 4.418, 20.596], [8.96, 0.873, 24.458], [5.149, 7.856, 20.484], [8.694, 6.139, 17.14], [10.26, 6.118, 24.091], [10.404, 0.907, 20.569], [2.347, 4.37, 22.988], [5.012, 9.616, 24.085], [6.478, 2.621, 22.7], [1.232, 9.619, 22.704], [6.623, 4.303, 19.099], [5.441, 9.608, 18.63], [6.158, 4.366, 24.517], [10.102, 5.987, 15.743], [9.006, 2.624, 22.506], [5.01, 6.117, 24.093], [2.344, 0.871, 22.986], [3.757, 2.627, 22.507], [9.278, 6.146, 20.46], [7.599, 7.868, 22.987], [4.035, 2.596, 20.36], [1.228, 6.118, 22.696], [2.598, 2.648, 18.924], [7.915, 9.58, 18.992], [2.677, 5.97, 18.83], [9.273, 2.631, 20.443], [8.964, 4.376, 24.463], [3.76, 9.616, 22.501], [1.227, 2.619, 22.696], [2.628, 0.853, 20.818], [5.159, 0.84, 20.532], [2.624, 4.382, 20.835], [10.393, 7.832, 20.582], [1.313, 0.94, 19.03], [1.052, 0.926, 16.963], [10.259, 9.618, 24.093], [4.053, 6.091, 20.345], [0.909, 7.866, 24.513], [0.903, 0.871, 24.515], [5.009, 2.619, 24.092], [7.779, 4.418, 17.117], [0.907, 4.367, 24.514], [7.849, 4.33, 20.826], [3.716, 7.87, 24.456], [4.016, 9.66, 20.289], [10.258, 2.619, 24.09], [6.646, 7.937, 19.091], [7.849, 7.873, 20.862], [6.666, 0.841, 19.053], [6.483, 9.617, 22.694], [9.006, 6.121, 22.505], [1.37, 2.526, 13.513], [8.079, 0.443, 14.032], [5.193, 4.262, 12.573], [7.435, 7.691, 16.989], [9.672, 8.145, 10.989], [0.132, 9.651, 18.787], [2.442, 7.82, 16.75], [3.538, 6.19, 11.912], [5.34, 6.014, 18.588], [3.505, 5.867, 16.513], [2.586, 10.191, 16.042], [5.855, 5.631, 14.607], [7.827, 6.148, 19.059], [9.106, 2.338, 16.79], [1.481, 4.563, 17.061], [6.979, 9.676, 15.638], [5.161, 4.376, 20.584], [8.511, 7.363, 12.363], [6.278, 6.859, 12.434], [1.393, 7.921, 18.825], [2.046, 5.155, 14.707]]}, "structure_after_r2SCAN": {"cell_angstrom": [10.5, 10.5, 30.0], "elements": "Si Si O O Si O O Si O Si Si Si O O O O Si Si O O O O Si O O O O O Si O Si O O O O O Si O Si O Si O O O O O O O O O Si O Si Si Si Si O Si O O O O O Si Si O O O O O O Si O O O O O O Hf O O O O O Hf O O Hf O Hf O O Hf O O O Hf Hf O Hf Hf O O Hf O O O O Hf Hf O Hf Hf Hf O O O O Hf O O O O O O O Hf O Hf Hf O O Hf O O O O Hf Hf Hf O Hf O O Pm O O O Ce O O O O Pm Pm O O Pm O Pm O O Pm Ce O", "tags": "100111101110010111010010101001011010100111000111111010001110000100111010112212212112222221111121121222211212222121211112221111112122212121211122111111111111111111111", "positions_angstrom": [[6.15, 4.241, 13.882], [10.06, 7.42, 6.581], [2.42, 7.739, 7.72], [3.376, 7.935, 10.029], [8.664, 0.685, 12.389], [0.603, 3.58, 9.675], [6.816, 6.072, 10.343], [6.4, 3.985, 7.128], [2.594, 3.626, 11.891], [2.057, 9.844, 12.275], [8.761, 3.643, 12.202], [7.18, 6.887, 6.275], [9.618, 8.591, 7.633], [5.752, 2.937, 14.728], [2.889, 2.609, 8.644], [1.877, 0.339, 10.972], [0.154, 4.908, 10.475], [7.783, 4.956, 9.77], [6.654, 5.325, 6.185], [10.143, 4.523, 11.983], [2.307, 5.9, 5.924], [6.117, 7.909, 5.544], [3.853, 4.535, 11.693], [0.992, 3.598, 7.118], [4.349, 4.365, 10.157], [8.722, 7.001, 5.715], [9.672, 10.074, 11.813], [6.251, 1.048, 8.692], [8.091, 9.01, 7.998], [3.629, 9.565, 12.546], [3.432, 8.661, 8.57], [0.535, 9.131, 9.594], [2.854, 10.112, 18.119], [0.709, 1.144, 8.565], [3.249, 2.028, 14.477], [4.889, 4.062, 7.697], [0.914, 5.044, 15.132], [2.571, 5.163, 8.398], [4.986, 8.916, 6.169], [6.044, 9.008, 13.128], [1.427, 10.443, 9.434], [7.564, 0.956, 11.174], [0.806, 8.001, 5.677], [0.138, 6.085, 7.342], [6.625, 2.439, 6.546], [5.462, 10.041, 10.738], [4.939, 0.35, 15.33], [7.976, 3.692, 10.792], [9.421, 2.172, 12.456], [9.345, 5.613, 9.758], [2.466, 7.118, 11.107], [2.778, 10.134, 8.562], [5.142, 10.096, 12.359], [1.266, 2.675, 8.453], [3.678, 4.028, 8.764], [6.469, 0.862, 7.067], [1.202, 6.174, 10.61], [4.794, 1.65, 14.38], [7.723, 4.143, 13.348], [7.447, 4.266, 8.327], [7.717, 10.283, 7.011], [4.834, 8.659, 7.776], [3.55, 8.438, 5.483], [6.749, 0.206, 10.019], [1.484, 5.181, 7.172], [7.299, 7.582, 7.761], [1.438, 10.538, 13.557], [7.795, 9.479, 9.521], [5.235, 1.131, 12.87], [5.354, 0.035, 6.142], [1.605, 8.251, 11.963], [2.321, 7.546, 6.105], [10.429, 6.278, 18.036], [10.61, 3.651, 14.748], [3.861, 4.562, 23.933], [6.307, 8.056, 23.981], [8.004, 1.056, 20.3], [6.626, 6.304, 22.169], [7.743, 1.057, 22.449], [5.566, 2.802, 18.249], [3.906, 6.301, 21.973], [8.082, 2.776, 18.431], [2.792, 8.121, 20.188], [9.16, 9.804, 21.972], [7.744, 4.556, 22.455], [9.114, 8.057, 23.93], [3.86, 1.057, 23.924], [2.495, 8.054, 22.45], [6.302, 1.052, 23.974], [1.491, 4.495, 18.623], [7.534, 1.078, 16.603], [0.15, 2.916, 18.224], [9.431, 9.798, 19.882], [10.556, 4.619, 20.096], [9.108, 1.059, 23.925], [5.281, 8.02, 19.948], [8.842, 6.294, 16.611], [10.408, 6.304, 23.558], [10.526, 1.104, 20.035], [2.495, 4.556, 22.455], [5.16, 9.802, 23.552], [6.625, 2.807, 22.166], [1.38, 9.805, 22.171], [6.742, 4.473, 18.574], [5.586, 9.769, 18.092], [6.305, 4.552, 23.984], [10.27, 6.197, 15.222], [9.154, 2.81, 21.972], [5.157, 6.303, 23.56], [2.492, 1.056, 22.453], [3.905, 2.812, 21.974], [9.391, 6.322, 19.928], [7.746, 8.054, 22.454], [4.16, 2.771, 19.832], [1.376, 6.304, 22.164], [2.718, 2.834, 18.404], [8.047, 9.738, 18.45], [2.794, 6.171, 18.334], [9.402, 2.836, 19.932], [9.112, 4.562, 23.93], [3.908, 9.802, 21.968], [1.375, 2.805, 22.163], [2.762, 1.029, 20.279], [5.282, 1.011, 20.007], [2.775, 4.567, 20.303], [10.522, 8.006, 20.054], [1.414, 1.142, 18.509], [1.04, 1.141, 16.466], [10.407, 9.804, 23.56], [4.189, 6.264, 19.829], [1.057, 8.052, 23.98], [1.051, 1.056, 23.982], [5.157, 2.805, 23.559], [8.0, 4.551, 16.553], [1.055, 4.552, 23.981], [7.985, 4.525, 20.294], [3.864, 8.055, 23.923], [4.14, 9.844, 19.748], [10.406, 2.805, 23.557], [6.782, 8.1, 18.586], [7.986, 8.044, 20.324], [6.802, 1.034, 18.558], [6.631, 9.803, 22.161], [9.154, 6.307, 21.972], [1.398, 2.48, 13.342], [8.151, 0.42, 13.851], [5.242, 4.298, 12.501], [7.557, 7.834, 16.458], [9.703, 8.124, 10.99], [0.256, 9.827, 18.277], [2.616, 8.03, 16.24], [3.586, 6.198, 11.856], [5.428, 6.156, 18.01], [3.612, 6.057, 16.105], [2.644, 10.312, 15.707], [5.862, 5.713, 14.465], [7.933, 6.306, 18.513], [9.278, 2.487, 16.388], [1.649, 4.786, 16.581], [6.998, 9.818, 15.44], [5.31, 4.561, 20.057], [8.46, 7.402, 12.302], [6.274, 6.852, 12.396], [1.502, 8.09, 18.33], [2.228, 5.338, 14.252]]}, "notes_on_the_results": {"known_limit": "Where our DFT code holds a lanthanide's 4f shell in the core, it uses pslibrary's PAW files with an added f projector. That projector was set by agreement with VASP, so a repeat in VASP isn't wholly independent. "}, "run_times": ["melt and quench of 2 cells with the learned potential PET-MAD, 64 runs (165 atoms): 2,588 to 6,067 s each on 4 vCPUs (AMD EPYC, Intel Xeon).", "r²SCAN relaxation in our DFT code, 128 runs (165 atoms): 529 to 2,604 s each on 16 vCPUs (AMD EPYC, Intel Xeon).", "HSE06 single point in our DFT code, 4 runs (165 atoms): 817 to 1,322 s each on 16 vCPUs (AMD EPYC, Intel Xeon)."]}